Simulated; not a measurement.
{"formula": "La0.5Gd1.5O3", "space_group": "P-3m1", "property": "random alloy", "of": {"alloy": "(La1-xGdx)2O3", "x": 0.75}, "method": {"name": "r²SCAN on a special quasirandom cell of 60 atoms, at 0 K and without the entropy of mixing; the gap is HSE06's without spin–orbit coupling, from that cell's highest filled level to its lowest empty one", "program": "The DFT code, and icet 4.0 for the arrangement"}, "notes": ["The gap is that of one small arrangement, whose outermost levels may lie on a few atoms, so it can differ in a larger cell.", "r²SCAN can choose the wrong magnetic order for an end member, or give one to a crystal that really has none.", "The distances are means over each shared site's 7 nearest atoms."], "values": {"band_gap_eV": 5.45, "mixing_energy_meV_per_atom": 10.2, "interaction_parameter_eV_per_shared_site": 0.136, "formation_energy_eV_per_atom": -3.679, "net_spin_moment_μB_per_atom": null, "mean_sizes_of_spin_moments_in_atomic_spheres_μB": {"Gd": 6.84}, "density_g_per_cm3": 7.95, "volume_Å3_per_atom": 14.76, "volume_above_vegards_law_percent": 0.1, "mean_nearest_neighbour_distances_Å": {"La–O": 2.5, "Gd–O": 2.43}}, "structure": {"cell": {"a": 3.782, "c": 5.956}, "sites": [[{"La": 0.25, "Gd": 0.75}, "2d", "1/3", "2/3", 0.2477], ["O", "1a", 0, 0, 0], ["O", "2d", "1/3", "2/3", 0.6462]], "relaxed_in": "r²SCAN", "starting_structure": "one between the relaxed La2O3 and Gd2O3, both begun in the structure of La2O3, which is a calculated one from the Materials Project"}, "ground_state": {"method": "r²SCAN", "program": "dft", "energy_above_hull_meV_per_atom": 33}, "notes_on_the_results": {"notes": ["Among measured and predicted phases the hull is of Gd2O3 (Ia-3) and La2O3 (P-3m1), and lies 23 meV per atom below the end members in this structure, from which the mixing energy is taken.", "The cell's spins were started in the antiferromagnetic order that was found for Gd2O3. No other start was tried, so a lower state may exist, and a real alloy's spins may be disordered. The mixing energy is taken from each end member's own lowest state, which for La2O3 has no moments.", "The cell's net moment of 0.23 μB per atom doesn't count as a value, since it depends on how this one arrangement shares the atoms between the two directions of spin.", "The structure is the supercell's average, in La2O3's symmetry, and the atoms lie up to 0.19 Å from its sites. A learned potential took the relaxation's first steps, and DFT finished it.", "The formation energy is relative to ferromagnetic hcp Gd, double hcp La and O₂ molecules.", "Another structure of this formula, one built by analogy in space group R-3, lies 37 meV per atom above the crystal."], "on_the_method": {"known_error": "In our tests on crystals other than halides to which it gave 4 to 6 eV, HSE06 missed 14 measured band gaps by 0.4 eV on average, nearly always too narrow, and 28 edges of absorption by as much, either way."}}, "run_times": {"this_property": ["r²SCAN single point, 14 runs: from 3 s (5 atoms, 108 k-points, spin-polarised, light settings) to 52 s (10 atoms, 72 k-points, spin-polarised, light settings) on 4 vCPUs, summing to 3.5 min.", "r²SCAN single point, 2 runs (spin-polarised): 11 s (10 atoms, 400 k-points) and 10 min (60 atoms, 48 k-points) on 16 vCPUs (AMD EPYC).", "r²SCAN relaxation, 2 runs (5 atoms, 144 k-points): 13 s (spin-polarised, 5 steps) and 19 s (8 steps) on 4 vCPUs.", "r²SCAN relaxation (60 atoms, 12 k-points, spin-polarised, 6 steps): 7.1 min on 16 vCPUs (AMD EPYC).", "r²SCAN single point with band energies, 4 runs (5 atoms, 144 k-points): from 2 s (bands at 21 k-points) to 4 s (bands at 101 k-points) on 4 vCPUs (AMD EPYC), summing to 12 s.", "r²SCAN single point with band energies, 5 runs (spin-polarised): from 12 s (10 atoms, 400 k-points, bands at 13 k-points) to 33 min (60 atoms, 48 k-points, bands at 84 k-points) on 16 vCPUs (AMD EPYC), summing to 78 min.", "The learned potential PET-OMat, first guess at the structure, which DFT may not use (5 atoms): 7 s on 4 vCPUs (Intel Xeon).", "The learned potential PET-OMat, relaxations of the shaken end members, with the choice of their supercell (60 atoms): 16 s on 4 vCPUs (AMD EPYC).", "icet and the learned potential PET-OMat, search for a special quasirandom structure, and its relaxation to start DFT from (60 atoms): 15 s on 4 vCPUs (AMD EPYC).", "HSE06 single point with band energies (60 atoms, 8 k-points, bands at 3 k-points, spin-polarised): 50 min on 32 vCPUs (Intel Xeon).", "Together these used 53 vCPU-hours.", "Its runs, timed or not, include those on its pure end members."]}}